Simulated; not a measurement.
{"film": "amorphous In–Ga–Zn oxide (In:Ga:Zn = 1:1:2)", "defect": "an added H₂ molecule", "series": "H₂ molecules in amorphous In–Ga–Zn oxide (In:Ga:Zn = 1:1:2), from site to site", "method": "Plane-wave PAW DFT in our DFT code, at the one k-point (¼, ¼, ¼) and at the film's own fixed lattice. r²SCAN found the structures, with the middle of a smooth cutoff at 330 eV in the searches and then at 540 eV. HSE06, DD-PBE0 and HISS are single points at those structures, at 510 eV. DD-PBE0 has 1/ε∞ = 0.28 of exact exchange, by the film's calculated ε∞, and HISS is a double range-separated hybrid. An even number of electrons was relaxed without spin, and then tested for a lower magnetic state in r²SCAN, but in the hybrids only at saddles with a narrow gap. \"HSE06, relaxed\" is no single point, but has each structure converged again in HSE06. At each charge DFT relaxed starting structures about the site, and for a full shell that stayed there a learned potential proposed more. The lowest form at the site was taken, which needn't be the lowest in the cell. Where hops were searched, it then settled, step by step, into any lower minimum that it reaches with its electrons kept, either over less than 0.2 eV or, if that minimum is no hop away, by a way no higher than its lowest hop. Values are for the settled form unless they say otherwise. Only intact H₂ was searched, and a split pair may lie lower. Its turning is treated as a harmonic vibration, which is crude in a wide void. A formation energy has the Fermi level at the conduction edge, counts O from ½O₂ and H from ½H₂ at rest, and has Kumagai and Oba's correction for a charge's images. A level (q/q′) is the Fermi level at which those charges tie. Levels are counted from the same method's conduction edge in the perfect cell, with its atoms at rest, so a negative one is in the gap and a positive one in the band. That edge is at Γ, from a 2×2×2 mesh. Electrons that spread over more than a quarter of the atoms are the band's, and give no value. Atoms' shares and charges, lengths and harmonic wavenumbers are r²SCAN's. A free energy adds the ideal gas and three modes for each atom that comes or goes, and no other change in the film's vibrations or edges. To see whether the glass itself had relaxed, each full shell's form was undone, with any missing O put back in the best of up to 25 holes. A form one hop away wasn't, and may include such a gain. It's the end of one of the lowest few hops, and others may end lower. In, Ga and Zn count as bonded to O within 2.65, 2.35 and 2.5 Å, and to H within 2.45, 2.2 and 2.25. A bond to O is broken or made if it passes that by 0.15 Å on both sides. Coordinates are in Å from the O, the vacant site, the H or the middle of two H.", "film's_making": "The film is modelled by 8 cubic, periodic and stoichiometric cells of 162 atoms, with no surface and no hydrogen of their own. A learned potential cooled each from a melt, at 30 K/ps from 1,900 to 700 K, at no pressure. Most compositions were cooled more slowly, but those like this one then tend to crystallise. r²SCAN relaxed the cells to zero pressure, though a cube keeps a shear stress of about 1 GPa, and aged them: it put a vacancy (neutral, and +2) or a proton at each O, or a hydride beside each metal atom, relaxed, undid that and relaxed again, and kept any form that was over 0.04 eV lower with no O–O or metal–metal bond. A wider search can still find lower ones. A sputtered or ALD film isn't made so, and its structure may differ.", "known_errors": "At 34 sites r²SCAN's search was repeated with twice the effort and another seed. Of their 60 forms, 49 kept their energy within 0.05 eV. Seven came out lower, by up to 0.4 eV (about 30% of r²SCAN's gap), and four higher, by up to 0.75. Forms in five compositions were relaxed again in cells eight times as large, in r²SCAN at the lower cutoff and with no new search. Some bare vacancies then gave their electrons to the band, and fell by 0.4 to 1.5 eV (30% of r²SCAN's gap or more), so the small cell can hold forms that a film wouldn't. They were all three neutral ones whose filled level lay within 0.3 eV of the conduction edge, three of 13 from there to 0.7, and seven of nine at +1 within 0.6, but none of 13 deeper forms. With electrons kept at the defect, 39 levels moved by 0.05 eV (root mean square; 4% of that gap), and 81 formation energies by 0.06, but 20 others, in which more than five atoms move over 0.5 Å, by 0.18 (15%). At the same structures, 16 r²SCAN levels differed in VASP by 0.04 eV, and 40 formation energies by 0.07 (root mean squares; 3 and 5% of the gap). From each method's conduction edge, 29 levels lay on average 0.57 eV higher in r²SCAN than in the RPA with G₀W₀'s edge, and 0.40 higher in HSE06 (19 and 14% of G₀W₀'s gap). DD-PBE0's and HISS's differed from the RPA's by 2 and 5% of it (root mean squares), though their gaps are 17% wider.", "lab_check": "We found no measured energy of H₂ in such a film, so that is unchecked. In crystalline ZnO, r²SCAN's harmonic H–H stretch was 1.4% under the one that measured lines imply.", "cell": {"atoms": "In18 Ga18 Zn36 O90", "side_Å": 12.73, "film's_density_g/cm³": 5.67}, "site": "cell 4, site 75, an O that was chosen beside its cell's widest void", "cell's_gap_eV": {"r²SCAN": 1.33, "HSE06": 2.48, "DD-PBE0": 3.46, "HISS": 3.37, "HSE06, relaxed": 2.56}, "charges": [{"charge": "0", "starting_structures": "33, of which 2 went to another place or bonding", "hydrogen_is": "H₂", "hydrogen": [{"nearest_O_Å": 2.245, "other_H_Å": 0.747, "Bader_charge_e": 0.0}, {"nearest_O_Å": 2.452, "other_H_Å": 0.747, "Bader_charge_e": -0.01}], "from_the_chosen_site_Å": 2.71, "film's_change": {"furthest_move": "Zn by 0.53 Å", "move_over_0.5_Å": "1 Zn", "bonds_made": "1 Zn–O"}, "atoms_within_3.5_Å_xyz": "H 0.35 -0.11 0.09; H -0.35 0.11 -0.09; O 2.51 -0.57 -0.32; In -1.16 -1.72 1.58; O -2.60 -0.69 0.47; O 0.73 0.82 -2.55; O -0.50 2.66 0.75; O -0.87 0.32 2.69; O 0.91 -1.87 2.00; O -1.18 -1.92 -1.82; Ga 2.18 -0.17 -2.08; Zn 2.23 -2.31 0.49; Ga -1.44 1.95 2.20; Ga -2.81 -1.44 -1.19; Zn 3.23 0.58 0.96; O 2.03 1.42 2.41", "H's_wavenumbers_cm⁻¹": [4313, 559, 472, 384, 359, 316], "formation_energy_eV": {"r²SCAN": 0.13, "HSE06": 0.25, "DD-PBE0": 0.25, "HISS": 0.25, "HSE06, relaxed": 0.24}, "a_lower_form_one_hop_away": {"hop": "from H₂ to one H on metal and a hydroxyl", "barrier_in_r²SCAN_eV": 0.5, "formation_energy_eV": {"r²SCAN": 0.01, "HSE06": 0.09, "DD-PBE0": 0.09, "HISS": 0.21, "HSE06, relaxed": 0.09}}, "to_add_for_a_free_energy_eV": {"for its H, against 0.05 bar of H₂": {"100 °C": 0.6, "250 °C": 0.8, "400 °C": 1.01}}}], "note_on_the_runs": "A run of rough relaxations has up to four, with the time of all and the steps of the longest.", "run_times": ["rough r²SCAN relaxations of a search, in our DFT code, 11 runs (162 to 164 atoms): 46 to 468 s each on 8 vCPUs (AMD EPYC).", "relaxations with a learned potential, and not DFT (164 atoms): 5 s on one shared H100.", "r²SCAN relaxation and single point, in our DFT code, 2 runs (162 to 164 atoms): 217 to 231 s each on 8 vCPUs (AMD EPYC).", "single points in HSE06, DD-PBE0, HISS, with the search for lower states, in our DFT code, 2 runs (162 to 164 atoms): 41 to 50 s each on one H200.", "HSE06 relaxation and single point, in our DFT code, 2 runs (162 to 164 atoms): 23 to 25 s each on one H200.", "r²SCAN force constants by finite differences, in our DFT code (164 atoms): 365 s on 8 vCPUs (AMD EPYC).", "the molecule H₂ in each method, in our DFT code (2 atoms): 43 s on one H200.", "rough r²SCAN relaxations of a search, in our DFT code (162 atoms): 8 s on one H200.", "r²SCAN relaxation and single point, in our DFT code (162 atoms): 12 s on one H200.", "single points in r²SCAN, HSE06, DD-PBE0, HISS, with the search for lower states, in our DFT code (162 atoms): 126 s on one H200.", "single points in HSE06, with the search for lower states, in our DFT code (162 atoms): 39 s on one H200."]}